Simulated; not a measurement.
{"subject": "A step of wet etching: the Ti–O bond of TiF₃–OSi(OH)₃, attacked in water by HF₂⁻, with 3 further water molecules", "context": "The cluster is a free molecule that stands for one site of a silicate of Ti, with no lattice to hold it. A metal starts with at most four neighbours here, fewer than it has in many solids, and so may react far more easily than its film. Its levels include its uptake of water, which is taken to be fast, so they aren't like for like with a nonmetal's. It can take up only the case's own few waters, which it shares with any second metal, so it may still have too few. The etchant is met in buffered and dilute HF. Clusters and etchants are crossed systematically, so this needn't be a workable etch, and one step's rate isn't a film's etch rate.", "cluster_smiles": "O[Si](O)(O)[O:2][Ti:1]([F])([F])[F]", "etchant_smiles": "[F-:3].F", "numbered_atoms": "1 is the centre, 2 leaves it, and 3 or an atom like it attacks. Protons on N, O, S and halogens are free to move, so the names are of the starting forms.", "total_charge": -1, "method": {"search": "A learned potential (OrbMol-v2), with a correction for the solvent that we fitted to DFT, searched at random for the complexes, intermediates and saddles, with protons passing directly or by way of the other molecules. It kept only paths on which the named etchant breaks the named bond, though a water may bind the centre too, and which leave the cluster's other bonds whole. So an attack by another of the molecules, on another bond or on a capping group may be faster. It also left out structures with a further bridge to a metal, which can be much lower. Most of that search ran on a quicker network that we taught to copy the potential, which then refined the lowest. A second search tried more of the waters on each metal, and other ways of sharing them and their protons, at the minima and saddles of the likelier paths, and a third did so again at those that then seemed to decide the barrier. DFT converged those that seemed clearly lower, and ωB97M-V chose among them. B3LYP-D4 binds each of a metal's ligands about 10 kJ/mol more weakly than ωB97M-V. That, and its liking for H₃O⁺, were then allowed for in choosing those forms, the paths and the side wells. All structures are closed shells, so no path by way of radicals, or of the solid's own electrons and holes, was searched.", "structures_and_vibrations": "B3LYP-D4 in PySCF, in a C-PCM continuum of water with SMD's radii (but at least 2 Å for metals), then converged the lowest candidates, followed each saddle downhill to both its ends by relaxations in short steps, and gave the vibrations, by differences of its forces. Its basis is def2-SVP on H to F, and def2-TZVP on heavier atoms without the main groups' f functions, with diffuse functions on N, chalcogens and halogens. Every structure, vibration and energy here is from DFT or beyond. ", "energies": "Final energies are single points by PySCF, in the def2-TZVPD basis with density fitting, in SMD's continuum of water at 25 °C, with SMD18's radii for Br and I and at least 2 Å for each metal. Elements past Kr have def2's scalar-relativistic core potentials, and there is no other relativity, no spin–orbit coupling and no counterpoise correction. The second continuum is C-PCM, with 1.2 times the van der Waals radii (1.32 Å for H, and at least 2.4 Å for metals) and no surface tensions. The values in a vacuum are on the same structures. There most ions with two or more negative charges don't bind their last electrons, which only the basis holds in. CCSD(T) is a composite estimate of its basis limit in a vacuum, with ωB97M-V's solvation energy added: Hartree–Fock in quadruple zeta, MP2's correlation extrapolated from triple and quadruple zeta (both by PySCF), and Psi4's DLPNO-CCSD(T) less its local MP2 in triple zeta, with its normal cut-offs, but for a tight one on pairs and looser ones on triples. The bases are jun-cc-pV(n+d)Z for H, B to F and Al to Cl, cc-pwCVnZ for the d block, and aug-cc-pwCVnZ less its highest diffuse shell for the heavier p block, with core potentials from Cu on. The d block's outer cores and the heavier p block's d shells are correlated, and other cores are frozen. On 14 small reactions of ours, the local approximation was 0.014 eV (0.6% of their mean size) from canonical CCSD(T) on average, and at most 0.04 eV (3%), and bound every complex a little too weakly.", "charges_and_bond_orders": "Charges, Wiberg's bond orders (both in intrinsic atomic orbitals) and frontier levels are ωB97M-V's in SMD. Atoms are numbered by their lines in that point's own structure, and angles are in degrees.", "free_energies": "A free energy adds to each method's energy the zero-point and thermal terms of a rigid rotor and harmonic oscillator, with Grimme's free-rotor entropy for soft modes, at 1 mol/L. Each state is the lowest arrangement that was found for it, with no symmetry number or entropy of conformers, so values are for one bond. Changes of conformer and of hydrogen bonds, the moves of protons away from an intermediate's centre or within the reactants' and products' complexes, and a metal's uptake of water are all taken to be fast.", "barriers_and_rates": "The barrier is the largest rise in free energy along the path, from the separate reactants, their complex, or any intermediate that is reached before that rise's top. B3LYP-D4, with estimated thermal terms, judges which minima off the path are so reached. But where such a minimum seemed deep enough to raise the barrier, and its way in lay within about 30 kJ/mol of that top, ωB97M-V at 25 °C settles it for all methods. Every method's barrier is along the path that is lowest by ωB97M-V, which needn't be its own lowest. Rates are Eyring's, with no tunnelling or recrossing. The continuum is that of pure water at 25 °C at every temperature, which is a rough stand-in for a hot or concentrated bath, and its own entropy is counted in the energy. Bringing molecules together costs a gas's entropy here, so a barrier from the separate reactants probably grows too fast with temperature, by roughly 15 kJ/mol in 100 K, and these rates give no reliable activation energy."}, "known_errors": "These calculations missed their check against measurements, in every method. On 31 measured rates of molecules in water, ωB97M-V's barriers are 13 kJ/mol (17%) off on average, which is over a hundredfold in rate. It orders 49 of 53 clearly different pairs of molecules' rates rightly, but its differences are about as far off as the measured ones are large. Against 19 etch rates of Si, Ge and their compounds, each taken as one site's barrier, it's 27 kJ/mol (30%) off, and orders only 16 of 21 clear pairs rightly, so it doesn't predict selectivities. Its 22 activation energies are 30 kJ/mol (51%) too low on average. No molecule tested an oxidation, fluoride's attack on Si, or any bond of Si or Ge but Si–O, and nothing tested HfO₂, ZrO₂, a low-k film or any III–V compound but AlN. For metals, ωB97M-V's barriers are 15 kJ/mol (29%) too low on average for eight exchanges on dissolved Al and Ga. Against nine etch rates of metals' oxides they are 44 (54%) too low, and order only 8 of 14 clear pairs rightly. In our own tests, three new searches in place of the one, with an earlier and less thorough way of following them up, moved 102 barriers by 4 kJ/mol (6%) on average, 13 of them by over 10, and by at most 26. Converging and vibrating the structures again in a triple-zeta basis on every atom moved 21 smaller cases' barriers by 1.2 kJ/mol (1.4%) on average, and by at most 4. The forces leave out the grid's response. Adding it, on a finer grid, moved 34 structures' free energies by 0.3 kJ/mol on average (0.4% of a typical barrier), and by at most 3.", "separate_reactants": {"about": "The zero of every level is the cluster alone at 1 mol/L, and the etchant together with its waters at 1 mol/L, each in the continuum. Its metal has taken up no more water there, so the other levels include any that it then binds. The etchant's waters are arranged as in a further search, for forms with fewer hydrogen bonds, whose softer vibrations lower the free energy. ", "cluster": {"centre": "Ti6", "centre's_charge": 1.73, "centre's_neighbours": [{"atoms": "Ti6–O5", "group": "O(Si), which leaves", "length_ang": 1.76, "bond_order": 1.07, "charge": -0.83, "hydrogen_bonds_accepted": 0}, {"atoms": "Ti6–F7", "group": "F", "length_ang": 1.775, "bond_order": 0.85, "charge": -0.47, "hydrogen_bonds_accepted": 0, "angle_from_the_leaving_atom": 109}, {"atoms": "Ti6–F8", "group": "F", "length_ang": 1.775, "bond_order": 0.85, "charge": -0.47, "hydrogen_bonds_accepted": 0, "angle_from_the_leaving_atom": 109}, {"atoms": "Ti6–F9", "group": "F", "length_ang": 1.776, "bond_order": 0.85, "charge": -0.47, "hydrogen_bonds_accepted": 0, "angle_from_the_leaving_atom": 109}], "highest_filled_eV": -11.649, "lowest_empty_eV": -0.108}, "etchant_with_its_waters": {"molecules": "HF₂⁻ + 3 H₂O", "highest_filled_eV": -11.33, "imaginary_modes_counted_as_real_per_cm": ["52i"]}}, "mechanism": "binding first: the metal takes a new group, beside its waters or in place of one, and the bond breaks afterwards", "lowest_path_found": [{"point": "the reactants' complex", "molecules": "SiTiH₇O₆F₃ + HF₂⁻ + H₂O", "free_energy_at_25_C_kJ_per_mol": {"ωB97M-V": -48.2, "PBE0-D3(BJ)": -42.0, "r²SCAN-D4": -57.7, "LC-ωPBE-D3(BJ)": -35.0, "ωB97M-V in C-PCM": -68.5}, "energy_without_thermal_terms_by_ωB97M-V_kJ_per_mol": -138.2, "centre": "Ti6", "centre's_charge": 1.6, "centre's_neighbours": [{"atoms": "Ti6–O5", "group": "O(Si), which leaves", "length_ang": 1.826, "bond_order": 0.91, "charge": -0.89, "hydrogen_bonds_accepted": 0}, {"atoms": "Ti6–F7", "group": "F", "length_ang": 1.822, "bond_order": 0.77, "charge": -0.52, "hydrogen_bonds_accepted": 0, "angle_from_the_leaving_atom": 98}, {"atoms": "Ti6–F8", "group": "F", "length_ang": 1.823, "bond_order": 0.77, "charge": -0.52, "hydrogen_bonds_accepted": 0, "angle_from_the_leaving_atom": 98}, {"atoms": "Ti6–F9", "group": "F", "length_ang": 1.867, "bond_order": 0.65, "charge": -0.57, "hydrogen_bonds_accepted": 0, "angle_from_the_leaving_atom": 163}, {"atoms": "Ti6–O12", "group": "OH₂", "length_ang": 2.146, "bond_order": 0.33, "charge": -0.72, "hydrogen_bonds_accepted": 0, "angle_from_the_leaving_atom": 87}, {"atoms": "Ti6–O14", "group": "OH₂", "length_ang": 2.139, "bond_order": 0.34, "charge": -0.72, "hydrogen_bonds_accepted": 0, "angle_from_the_leaving_atom": 87}]}, {"point": "saddle 1", "what": "Between the two ends of its descents, Ti6–F10 forms and H24 moves from F10 to F11.", "unstable_mode_per_cm": "92i", "that_mode_mostly_changes": ["Ti6–F10"], "free_energy_at_25_C_kJ_per_mol": {"ωB97M-V": -12.2, "PBE0-D3(BJ)": -9.5, "r²SCAN-D4": -27.3, "LC-ωPBE-D3(BJ)": -0.9, "ωB97M-V in C-PCM": -30.2}, "energy_without_thermal_terms_by_ωB97M-V_kJ_per_mol": -104.6, "centre": "Ti6", "centre's_charge": 1.65, "centre's_neighbours": [{"atoms": "Ti6–O5", "group": "O(Si), which leaves", "length_ang": 1.812, "bond_order": 0.93, "charge": -0.88, "hydrogen_bonds_accepted": 0}, {"atoms": "Ti6–F7", "group": "F", "length_ang": 1.825, "bond_order": 0.73, "charge": -0.53, "hydrogen_bonds_accepted": 0, "angle_from_the_leaving_atom": 143}, {"atoms": "Ti6–F8", "group": "F", "length_ang": 1.784, "bond_order": 0.85, "charge": -0.47, "hydrogen_bonds_accepted": 0, "angle_from_the_leaving_atom": 106}, {"atoms": "Ti6–F9", "group": "F", "length_ang": 1.821, "bond_order": 0.77, "charge": -0.52, "hydrogen_bonds_accepted": 0, "angle_from_the_leaving_atom": 95}, {"atoms": "Ti6–F10", "group": "FH", "length_ang": 2.882, "bond_order": 0.06, "charge": -0.58, "hydrogen_bonds_accepted": 1, "angle_from_the_leaving_atom": 74}, {"atoms": "Ti6–O14", "group": "OH₂", "length_ang": 2.123, "bond_order": 0.35, "charge": -0.74, "hydrogen_bonds_accepted": 0, "angle_from_the_leaving_atom": 88}], "other_changing_bonds": [{"atoms": "F10–H24", "length_ang": 1.1, "bond_order": 0.45}, {"atoms": "F11–H24", "length_ang": 1.194, "bond_order": 0.36}]}, {"point": "intermediate 1", "what": "an intermediate with the bond whole, and a new group other than water on the metal", "molecules": "SiTiH₅O₅F₄⁻ + HF + 2 H₂O", "free_energy_at_25_C_kJ_per_mol": {"ωB97M-V": -66.0, "PBE0-D3(BJ)": -57.8, "r²SCAN-D4": -76.8, "LC-ωPBE-D3(BJ)": -50.9, "ωB97M-V in C-PCM": -82.6}, "energy_without_thermal_terms_by_ωB97M-V_kJ_per_mol": -150.7, "centre": "Ti6", "centre's_charge": 1.61, "centre's_neighbours": [{"atoms": "Ti6–O5", "group": "O(Si), which leaves", "length_ang": 1.798, "bond_order": 1.0, "charge": -0.85, "hydrogen_bonds_accepted": 0}, {"atoms": "Ti6–F7", "group": "F", "length_ang": 1.896, "bond_order": 0.58, "charge": -0.57, "hydrogen_bonds_accepted": 1, "angle_from_the_leaving_atom": 99}, {"atoms": "Ti6–F8", "group": "F", "length_ang": 1.844, "bond_order": 0.71, "charge": -0.55, "hydrogen_bonds_accepted": 0, "angle_from_the_leaving_atom": 101}, {"atoms": "Ti6–F9", "group": "F", "length_ang": 1.899, "bond_order": 0.57, "charge": -0.57, "hydrogen_bonds_accepted": 1, "angle_from_the_leaving_atom": 96}, {"atoms": "Ti6–F11", "group": "F", "length_ang": 1.851, "bond_order": 0.7, "charge": -0.56, "hydrogen_bonds_accepted": 0, "angle_from_the_leaving_atom": 98}, {"atoms": "Ti6–O14", "group": "OH₂", "length_ang": 2.38, "bond_order": 0.2, "charge": -0.74, "hydrogen_bonds_accepted": 0, "angle_from_the_leaving_atom": 177}]}, {"point": "saddle 2", "what": "Between the two ends of its descents, Ti6–F10 forms.", "unstable_mode_per_cm": "82i", "that_mode_mostly_changes": ["Ti6–F10"], "free_energy_at_25_C_kJ_per_mol": {"ωB97M-V": -33.2, "PBE0-D3(BJ)": -31.3, "r²SCAN-D4": -50.1, "LC-ωPBE-D3(BJ)": -20.9, "ωB97M-V in C-PCM": -48.0}, "energy_without_thermal_terms_by_ωB97M-V_kJ_per_mol": -122.0, "centre": "Ti6", "centre's_charge": 1.65, "centre's_neighbours": [{"atoms": "Ti6–O5", "group": "O(Si), which leaves", "length_ang": 1.816, "bond_order": 0.93, "charge": -0.89, "hydrogen_bonds_accepted": 0}, {"atoms": "Ti6–F7", "group": "F", "length_ang": 1.865, "bond_order": 0.63, "charge": -0.55, "hydrogen_bonds_accepted": 1, "angle_from_the_leaving_atom": 142}, {"atoms": "Ti6–F8", "group": "F", "length_ang": 1.795, "bond_order": 0.82, "charge": -0.49, "hydrogen_bonds_accepted": 0, "angle_from_the_leaving_atom": 108}, {"atoms": "Ti6–F9", "group": "F", "length_ang": 1.9, "bond_order": 0.57, "charge": -0.57, "hydrogen_bonds_accepted": 1, "angle_from_the_leaving_atom": 91}, {"atoms": "Ti6–F10", "group": "FH", "length_ang": 2.992, "bond_order": 0.05, "charge": -0.59, "hydrogen_bonds_accepted": 1, "angle_from_the_leaving_atom": 73}, {"atoms": "Ti6–F11", "group": "F", "length_ang": 1.846, "bond_order": 0.7, "charge": -0.56, "hydrogen_bonds_accepted": 0, "angle_from_the_leaving_atom": 94}]}, {"point": "intermediate 2", "what": "an intermediate with the bond whole, and a new group other than water on the metal", "molecules": "SiTiH₃O₄F₅²⁻ + H₃O⁺ + 2 H₂O", "free_energy_at_25_C_kJ_per_mol": {"ωB97M-V": -60.9, "PBE0-D3(BJ)": -54.4, "r²SCAN-D4": -74.1, "LC-ωPBE-D3(BJ)": -46.0, "ωB97M-V in C-PCM": -74.9}, "energy_without_thermal_terms_by_ωB97M-V_kJ_per_mol": -156.4, "centre": "Ti6", "centre's_charge": 1.63, "centre's_neighbours": [{"atoms": "Ti6–O5", "group": "O(Si), which leaves", "length_ang": 1.895, "bond_order": 0.72, "charge": -0.95, "hydrogen_bonds_accepted": 0}, {"atoms": "Ti6–F7", "group": "F", "length_ang": 1.854, "bond_order": 0.69, "charge": -0.56, "hydrogen_bonds_accepted": 0, "angle_from_the_leaving_atom": 93}, {"atoms": "Ti6–F8", "group": "F", "length_ang": 1.924, "bond_order": 0.54, "charge": -0.59, "hydrogen_bonds_accepted": 1, "angle_from_the_leaving_atom": 90}, {"atoms": "Ti6–F9", "group": "F", "length_ang": 1.967, "bond_order": 0.46, "charge": -0.59, "hydrogen_bonds_accepted": 1, "angle_from_the_leaving_atom": 90}, {"atoms": "Ti6–F10", "group": "F", "length_ang": 1.861, "bond_order": 0.68, "charge": -0.57, "hydrogen_bonds_accepted": 0, "angle_from_the_leaving_atom": 92}, {"atoms": "Ti6–F11", "group": "F", "length_ang": 1.878, "bond_order": 0.64, "charge": -0.59, "hydrogen_bonds_accepted": 0, "angle_from_the_leaving_atom": 176}]}, {"point": "saddle 3", "what": "Between the two ends of its descents, H22 moves from O12 to O5.", "unstable_mode_per_cm": "570i", "that_mode_mostly_changes": ["O12–H22", "O5–H22"], "free_energy_at_25_C_kJ_per_mol": {"ωB97M-V": -79.3, "PBE0-D3(BJ)": -69.4, "r²SCAN-D4": -93.5, "LC-ωPBE-D3(BJ)": -64.7, "ωB97M-V in C-PCM": -94.7}, "energy_without_thermal_terms_by_ωB97M-V_kJ_per_mol": -159.3, "note": "By ωB97M-V, with the thermal terms, it lies under a neighbouring minimum, and so is no barrier from that side.", "centre": "Ti6", "centre's_charge": 1.66, "centre's_neighbours": [{"atoms": "Ti6–O5", "group": "OH(Si), which leaves", "length_ang": 2.106, "bond_order": 0.38, "charge": -0.93, "hydrogen_bonds_accepted": 0}, {"atoms": "Ti6–F7", "group": "F", "length_ang": 1.868, "bond_order": 0.65, "charge": -0.56, "hydrogen_bonds_accepted": 1, "angle_from_the_leaving_atom": 85}, {"atoms": "Ti6–F8", "group": "F", "length_ang": 1.822, "bond_order": 0.77, "charge": -0.51, "hydrogen_bonds_accepted": 0, "angle_from_the_leaving_atom": 178}, {"atoms": "Ti6–F9", "group": "F", "length_ang": 1.872, "bond_order": 0.63, "charge": -0.55, "hydrogen_bonds_accepted": 1, "angle_from_the_leaving_atom": 88}, {"atoms": "Ti6–F10", "group": "F", "length_ang": 1.871, "bond_order": 0.64, "charge": -0.55, "hydrogen_bonds_accepted": 1, "angle_from_the_leaving_atom": 88}, {"atoms": "Ti6–F11", "group": "F", "length_ang": 1.877, "bond_order": 0.63, "charge": -0.56, "hydrogen_bonds_accepted": 1, "angle_from_the_leaving_atom": 86}], "other_changing_bonds": [{"atoms": "O5–H22", "length_ang": 1.186, "bond_order": 0.43}, {"atoms": "O12–H22", "length_ang": 1.231, "bond_order": 0.4}], "other_imaginary_modes_counted_as_real_per_cm": ["14i"]}, {"point": "intermediate 3", "what": "an intermediate with the bond whole, and a new group other than water on the metal", "molecules": "SiTiH₄O₄F₅⁻ + 3 H₂O", "free_energy_at_25_C_kJ_per_mol": {"ωB97M-V": -81.4, "PBE0-D3(BJ)": -69.4, "r²SCAN-D4": -90.9, "LC-ωPBE-D3(BJ)": -66.2, "ωB97M-V in C-PCM": -101.3}, "energy_without_thermal_terms_by_ωB97M-V_kJ_per_mol": -169.7, "centre": "Ti6", "centre's_charge": 1.66, "centre's_neighbours": [{"atoms": "Ti6–O5", "group": "OH(Si), which leaves", "length_ang": 2.229, "bond_order": 0.27, "charge": -0.89, "hydrogen_bonds_accepted": 0}, {"atoms": "Ti6–F7", "group": "F", "length_ang": 1.88, "bond_order": 0.61, "charge": -0.56, "hydrogen_bonds_accepted": 1, "angle_from_the_leaving_atom": 84}, {"atoms": "Ti6–F8", "group": "F", "length_ang": 1.838, "bond_order": 0.72, "charge": -0.55, "hydrogen_bonds_accepted": 0, "angle_from_the_leaving_atom": 86}, {"atoms": "Ti6–F9", "group": "F", "length_ang": 1.843, "bond_order": 0.7, "charge": -0.54, "hydrogen_bonds_accepted": 0, "angle_from_the_leaving_atom": 83}, {"atoms": "Ti6–F10", "group": "F", "length_ang": 1.887, "bond_order": 0.6, "charge": -0.56, "hydrogen_bonds_accepted": 1, "angle_from_the_leaving_atom": 85}, {"atoms": "Ti6–F11", "group": "F", "length_ang": 1.807, "bond_order": 0.81, "charge": -0.49, "hydrogen_bonds_accepted": 0, "angle_from_the_leaving_atom": 179}], "imaginary_modes_counted_as_real_per_cm": ["14i"]}, {"point": "saddle 4", "what": "Between the two ends of its descents, Ti6–O5 breaks.", "unstable_mode_per_cm": "70i", "that_mode_mostly_changes": ["O5–Ti6"], "free_energy_at_25_C_kJ_per_mol": {"ωB97M-V": -47.4, "PBE0-D3(BJ)": -39.1, "r²SCAN-D4": -58.4, "LC-ωPBE-D3(BJ)": -34.7, "ωB97M-V in C-PCM": -60.5}, "energy_without_thermal_terms_by_ωB97M-V_kJ_per_mol": -138.4, "centre": "Ti6", "centre's_charge": 1.7, "centre's_neighbours": [{"atoms": "Ti6–O5", "group": "OH(Si), which leaves", "length_ang": 3.115, "bond_order": 0.04, "charge": -0.9, "hydrogen_bonds_accepted": 1}, {"atoms": "Ti6–F7", "group": "F", "length_ang": 1.779, "bond_order": 0.87, "charge": -0.46, "hydrogen_bonds_accepted": 0, "angle_from_the_leaving_atom": 178}, {"atoms": "Ti6–F8", "group": "F", "length_ang": 1.858, "bond_order": 0.66, "charge": -0.54, "hydrogen_bonds_accepted": 1, "angle_from_the_leaving_atom": 86}, {"atoms": "Ti6–F9", "group": "F", "length_ang": 1.862, "bond_order": 0.65, "charge": -0.55, "hydrogen_bonds_accepted": 1, "angle_from_the_leaving_atom": 83}, {"atoms": "Ti6–F10", "group": "F", "length_ang": 1.81, "bond_order": 0.77, "charge": -0.52, "hydrogen_bonds_accepted": 0, "angle_from_the_leaving_atom": 69}, {"atoms": "Ti6–F11", "group": "F", "length_ang": 1.837, "bond_order": 0.69, "charge": -0.53, "hydrogen_bonds_accepted": 1, "angle_from_the_leaving_atom": 72}]}, {"point": "the products' complex", "molecules": "TiH₂OF₅⁻ + SiH₄O₄ + 2 H₂O", "free_energy_at_25_C_kJ_per_mol": {"ωB97M-V": -81.3, "PBE0-D3(BJ)": -68.0, "r²SCAN-D4": -88.8, "LC-ωPBE-D3(BJ)": -65.3, "ωB97M-V in C-PCM": -100.2}, "energy_without_thermal_terms_by_ωB97M-V_kJ_per_mol": -171.4, "centre": "Ti6", "centre's_charge": 1.66, "centre's_neighbours": [{"atoms": "Ti6–O5", "group": "OH(Si), which leaves", "length_ang": 6.028, "bond_order": 0, "charge": -0.91, "hydrogen_bonds_accepted": 0}, {"atoms": "Ti6–F7", "group": "F", "length_ang": 1.838, "bond_order": 0.72, "charge": -0.55, "hydrogen_bonds_accepted": 0}, {"atoms": "Ti6–F8", "group": "F", "length_ang": 1.81, "bond_order": 0.79, "charge": -0.5, "hydrogen_bonds_accepted": 0}, {"atoms": "Ti6–F9", "group": "F", "length_ang": 1.896, "bond_order": 0.58, "charge": -0.57, "hydrogen_bonds_accepted": 1}, {"atoms": "Ti6–F10", "group": "F", "length_ang": 1.882, "bond_order": 0.61, "charge": -0.56, "hydrogen_bonds_accepted": 1}, {"atoms": "Ti6–F11", "group": "F", "length_ang": 1.837, "bond_order": 0.72, "charge": -0.54, "hydrogen_bonds_accepted": 0}, {"atoms": "Ti6–O14", "group": "OH₂", "length_ang": 2.192, "bond_order": 0.29, "charge": -0.73, "hydrogen_bonds_accepted": 0}]}], "barrier": {"at_25_C_kJ_per_mol": {"ωB97M-V": 36.0, "PBE0-D3(BJ)": 32.4, "r²SCAN-D4": 32.5, "LC-ωPBE-D3(BJ)": 34.1, "ωB97M-V in C-PCM": 40.7}, "range_over_the_methods_kJ_per_mol": 8.3, "that_range_as_percent_of_ωB97M-V's_barrier": 23, "by_ωB97M-V_it_runs": "from the reactants' complex to saddle 1", "its_parts_by_ωB97M-V_kJ_per_mol": {"energy_in_a_vacuum": 3.3, "the_continuum": 30.3, "zero_point_energy": 0.2, "thermal_enthalpy": -2.5, "minus_T_times_entropy": 4.7}, "the_same_rise_by_the_structures'_B3LYP-D4_kJ_per_mol": 30.1}, "rates": [{"celsius": 25, "barrier_by_ωB97M-V_kJ_per_mol": 36.0, "log10_of_the_rate_per_second_with_1_mol_per_L_of_etchant": {"ωB97M-V": 6.5, "PBE0-D3(BJ)": 7.1, "r²SCAN-D4": 7.1, "LC-ωPBE-D3(BJ)": 6.8, "ωB97M-V in C-PCM": 5.7}}, {"celsius": 80, "barrier_by_ωB97M-V_kJ_per_mol": 36.8, "log10_of_the_rate_per_second_with_1_mol_per_L_of_etchant": {"ωB97M-V": 7.4, "PBE0-D3(BJ)": 7.9, "r²SCAN-D4": 8.0, "LC-ωPBE-D3(BJ)": 7.7, "ωB97M-V in C-PCM": 6.7}}], "other_minima": [{"point": "intermediate 4", "what": "an intermediate with the bond whole, and a new group other than water on the metal", "molecules": "SiTiH₄O₄F₅⁻ + 3 H₂O", "free_energy_at_25_C_kJ_per_mol": {"ωB97M-V": -46.0, "PBE0-D3(BJ)": -35.3, "r²SCAN-D4": -56.6, "LC-ωPBE-D3(BJ)": -27.7, "ωB97M-V in C-PCM": -61.5}, "energy_without_thermal_terms_by_ωB97M-V_kJ_per_mol": -134.4, "centre": "Ti6", "centre's_charge": 1.61, "centre's_neighbours": [{"atoms": "Ti6–O5", "group": "O(Si), which leaves", "length_ang": 1.788, "bond_order": 1.04, "charge": -0.84, "hydrogen_bonds_accepted": 0}, {"atoms": "Ti6–F7", "group": "F", "length_ang": 1.872, "bond_order": 0.64, "charge": -0.56, "hydrogen_bonds_accepted": 1, "angle_from_the_leaving_atom": 100}, {"atoms": "Ti6–F8", "group": "F", "length_ang": 1.878, "bond_order": 0.61, "charge": -0.56, "hydrogen_bonds_accepted": 1, "angle_from_the_leaving_atom": 99}, {"atoms": "Ti6–F9", "group": "F", "length_ang": 1.845, "bond_order": 0.71, "charge": -0.55, "hydrogen_bonds_accepted": 0, "angle_from_the_leaving_atom": 101}, {"atoms": "Ti6–F10", "group": "F", "length_ang": 1.879, "bond_order": 0.61, "charge": -0.57, "hydrogen_bonds_accepted": 1, "angle_from_the_leaving_atom": 99}, {"atoms": "Ti6–F11", "group": "FH", "length_ang": 2.458, "bond_order": 0.14, "charge": -0.54, "hydrogen_bonds_accepted": 0, "angle_from_the_leaving_atom": 179}]}], "ways_into_side_wells": [{"from": "intermediate 1", "to": "intermediate 4", "point": "saddle 5", "what": "Between the two ends of its descents, Ti6–F10 forms.", "unstable_mode_per_cm": "54i", "that_mode_mostly_changes": ["Ti6–F10"], "free_energy_at_25_C_kJ_per_mol": {"ωB97M-V": -28.8, "PBE0-D3(BJ)": -21.4, "r²SCAN-D4": -40.7, "LC-ωPBE-D3(BJ)": -13.0, "ωB97M-V in C-PCM": -42.5}, "energy_without_thermal_terms_by_ωB97M-V_kJ_per_mol": -118.8, "centre": "Ti6", "centre's_charge": 1.64, "centre's_neighbours": [{"atoms": "Ti6–O5", "group": "O(Si), which leaves", "length_ang": 1.832, "bond_order": 0.89, "charge": -0.9, "hydrogen_bonds_accepted": 0}, {"atoms": "Ti6–F7", "group": "F", "length_ang": 1.844, "bond_order": 0.69, "charge": -0.56, "hydrogen_bonds_accepted": 0, "angle_from_the_leaving_atom": 150}, {"atoms": "Ti6–F8", "group": "F", "length_ang": 1.791, "bond_order": 0.84, "charge": -0.48, "hydrogen_bonds_accepted": 0, "angle_from_the_leaving_atom": 105}, {"atoms": "Ti6–F9", "group": "F", "length_ang": 1.882, "bond_order": 0.61, "charge": -0.56, "hydrogen_bonds_accepted": 1, "angle_from_the_leaving_atom": 90}, {"atoms": "Ti6–F10", "group": "FH", "length_ang": 2.684, "bond_order": 0.08, "charge": -0.53, "hydrogen_bonds_accepted": 1, "angle_from_the_leaving_atom": 76}, {"atoms": "Ti6–F11", "group": "F", "length_ang": 1.887, "bond_order": 0.6, "charge": -0.57, "hydrogen_bonds_accepted": 1, "angle_from_the_leaving_atom": 91}]}], "net_reaction": {"about": "That bond's reaction with the neutral reagent, between separate molecules in the continuum with no explicit water, each at 1 mol/L but for water, which is pure. Against eight measured equilibria, ωB97M-V's net reactions are 28 kJ/mol (109%) too favourable for the four in which HF replaces a borate's OH, and 6 (47%) off on average for the rest. Against the NBS tables (Wagman et al., J. Phys. Chem. Ref. Data 11, Suppl. 2, 1982), ωB97M-V in SMD hydrates a lone HF 14 kJ/mol (43%) too weakly, and a water 4 kJ/mol (16%) too strongly, which by itself makes the side with HF too high.", "smiles": "F + O[Si](O)(O)[O][Ti]([F])([F])[F] >> O[Si](O)(O)O + [F][Ti]([F])([F])[F]", "free_energy_at_25_C_kJ_per_mol": {"ωB97M-V": -27.1, "PBE0-D3(BJ)": -24.3, "r²SCAN-D4": -30.7, "LC-ωPBE-D3(BJ)": -28.6, "CCSD(T)": -21.6, "ωB97M-V in C-PCM": -19.6}, "energy_without_thermal_terms_by_ωB97M-V_kJ_per_mol": -17.3}, "other_saddles_or_held_points": {"about": "These are the structures' own B3LYP-D4 energies, with no thermal terms, above the reactants' complex. None is on the paths above.", "list": [{"between": ["intermediate 1", "an intermediate with the bond whole, and a new group other than water on the metal"], "is_a_saddle": true, "energy_kJ_per_mol": 9.7, "changing_bonds_ang": ["O–H 1.21", "O–H 1.20", "O–H 1.02", "O–H 1.56"]}, {"between": ["intermediate 4", "intermediate 2"], "is_a_saddle": true, "energy_kJ_per_mol": 24.6, "changing_bonds_ang": ["Ti–F 2.14", "F–H 1.15", "O–H 1.21"]}, {"between": ["the products' complex", "an intermediate with the bond whole, and a new group other than water on the metal"], "is_a_saddle": true, "energy_kJ_per_mol": 34.0, "changing_bonds_ang": ["O–Ti 3.42"]}]}, "starts_in_the_search": 9678, "series": ["MF₃–OSi(OH)₃, in which what changes is the element M", "TiF₃–OSi(OH)₃ with each etchant"], "structures_ang": {"the separate cluster": ["O -1.096 0.666 -1.895", "Si -1.030 0.246 -0.325", "O -1.515 1.604 0.430", "O -1.903 -1.079 0.053", "O 0.498 -0.165 0.115", "Ti 2.173 -0.398 0.604", "F 3.035 -1.294 -0.663", "F 2.939 1.186 0.841", "F 2.221 -1.313 2.125", "H -0.870 0.013 -2.575", "H -1.592 1.612 1.396", "H -2.860 -1.077 -0.107"], "the reactants' complex": ["O -1.043 -2.358 -0.702", "Si -1.445 -0.884 -1.285", "O -2.163 -1.099 -2.743", "O -2.592 -0.120 -0.410", "O -0.108 0.040 -1.381", "Ti 1.416 1.044 -1.332", "F 2.312 0.190 -2.668", "F 0.842 2.421 -2.379", "F 2.924 1.971 -0.737", "F -0.370 -1.141 3.046", "F 0.703 -2.135 1.252", "O 0.553 2.044 0.361", "O -1.421 0.977 1.787", "O 2.171 -0.397 0.057", "H -0.386 -2.366 0.039", "H -1.727 -1.672 -3.390", "H -2.280 0.314 0.421", "H -1.083 0.240 2.349", "H 1.177 2.472 0.968", "H -0.176 1.646 0.915", "H 0.121 -1.604 2.245", "H -1.884 1.587 2.381", "H 2.857 -0.103 0.675", "H 1.600 -1.068 0.533"], "saddle 1": ["O -1.264 0.818 -1.400", "Si -1.002 -0.794 -1.355", "O 0.304 -1.237 -2.233", "O -2.366 -1.434 -1.987", "O -0.784 -1.297 0.185", "Ti 0.106 -1.640 1.726", "F 1.762 -1.612 2.490", "F -1.132 -1.664 3.010", "F 0.241 -3.434 1.445", "F 2.126 -1.190 -0.279", "F 2.352 1.005 0.339", "O 0.877 2.364 -1.437", "O -1.851 1.750 1.159", "O 0.318 0.457 1.979", "H -0.458 1.411 -1.478", "H 1.122 -1.293 -1.688", "H -2.487 -2.395 -1.952", "H -1.790 2.717 1.189", "H 1.344 2.371 -2.287", "H 1.487 1.908 -0.809", "H 1.087 0.819 1.471", "H -1.785 1.515 0.206", "H -0.483 0.994 1.702", "H 2.276 -0.137 0.002"], "intermediate 1": ["O -0.221 0.666 -2.591", "Si -0.831 1.589 -1.393", "O 0.092 2.886 -1.044", "O -2.239 2.268 -1.882", "O -1.049 0.658 -0.065", "Ti -1.145 -0.531 1.281", "F 0.630 -0.383 1.930", "F -2.875 -1.138 1.083", "F -0.545 -2.026 0.275", "F 2.636 2.296 -0.464", "F -1.687 0.621 2.623", "O 1.187 -1.451 -1.664", "O 2.580 0.002 0.153", "O -1.184 -2.158 3.018", "H 0.309 -0.133 -2.340", "H 1.040 2.727 -0.825", "H -2.953 1.682 -2.173", "H 2.205 -0.536 -0.591", "H 0.560 -1.838 -1.008", "H 1.512 -2.184 -2.209", "H 2.614 1.270 -0.190", "H 1.923 -0.114 0.881", "H -0.524 -1.982 3.708", "H -2.034 -2.192 3.485"], "saddle 2": ["O -1.947 0.547 -2.120", "Si -1.833 1.576 -0.859", "O -0.611 2.656 -0.997", "O -3.257 2.383 -0.900", "O -1.627 0.744 0.531", "Ti -0.758 -0.114 1.875", "F 0.949 -0.592 2.454", "F -1.996 -0.836 2.956", "F -0.632 -1.687 0.817", "F 1.300 1.384 0.301", "F -0.569 1.414 2.892", "O -0.181 -1.502 -1.790", "O 2.145 -0.391 -0.991", "O 2.768 -2.019 1.022", "H -1.335 -0.229 -2.112", "H 0.214 2.345 -0.554", "H -3.349 3.173 -0.347", "H 1.353 -0.822 -1.411", "H -0.409 -1.748 -0.862", "H -0.215 -2.321 -2.308", "H 1.708 0.550 -0.325", "H 2.471 -1.049 -0.311", "H 2.159 -1.567 1.645", "H 3.654 -1.895 1.395"], "intermediate 2": ["O 0.402 1.652 3.149", "Si 0.229 1.134 1.602", "O -1.074 1.962 1.078", "O 1.592 1.540 0.726", "O 0.107 -0.450 1.431", "Ti -0.214 -2.259 0.969", "F -1.454 -2.489 2.328", "F -1.605 -1.711 -0.243", "F 1.041 -2.091 -0.535", "F 1.192 -2.846 2.037", "F -0.501 -4.021 0.385", "O -2.007 0.716 -1.150", "O 1.884 0.082 -1.414", "O 0.047 1.013 -2.885", "H 1.180 1.358 3.646", "H -1.497 1.608 0.255", "H 1.848 2.473 0.662", "H 1.567 -0.831 -1.080", "H -1.943 -0.224 -0.840", "H 1.860 0.690 -0.605", "H -2.923 0.845 -1.439", "H -0.771 0.916 -2.329", "H -0.113 0.490 -3.686", "H 1.150 0.442 -2.061"], "saddle 3": ["O -1.188 -2.976 0.758", "Si -1.151 -1.991 -0.542", "O -0.260 -2.837 -1.626", "O -2.680 -1.707 -1.062", "O -0.445 -0.541 -0.234", "Ti -0.241 1.041 -1.609", "F 0.073 -0.307 -2.864", "F -0.103 2.376 -2.841", "F -0.586 2.217 -0.195", "F 1.582 1.080 -1.190", "F -2.085 0.840 -1.897", "O 0.662 -0.242 1.894", "O -0.343 2.155 2.499", "O 3.091 0.128 0.860", "H -1.815 -2.789 1.472", "H 0.080 -2.287 -2.354", "H -2.803 -0.811 -1.435", "H 0.297 2.816 2.808", "H 1.622 -0.110 1.649", "H 0.342 0.640 2.240", "H -0.463 2.340 1.543", "H 0.092 -0.395 0.814", "H 3.635 0.828 1.252", "H 2.687 0.531 0.061"], "intermediate 3": ["O 3.006 -1.037 0.530", "Si 1.447 -1.316 0.133", "O 1.379 -2.587 -0.888", "O 0.710 -1.546 1.562", "O 0.747 -0.037 -0.657", "Ti -0.696 0.151 -2.345", "F -0.734 -1.728 -2.269", "F 0.773 0.053 -3.447", "F -0.436 1.955 -2.075", "F -2.020 0.158 -1.001", "F -1.895 0.305 -3.688", "O 0.835 2.235 0.532", "O -0.778 1.794 2.664", "O -1.787 -0.534 1.580", "H 3.668 -1.022 -0.177", "H 0.623 -2.558 -1.512", "H -0.237 -1.259 1.629", "H -1.194 0.947 2.376", "H 0.332 2.781 -0.095", "H 0.250 2.141 1.331", "H -0.261 1.567 3.451", "H 0.800 0.868 -0.175", "H -2.560 -1.021 1.903", "H -1.972 -0.311 0.638"], "saddle 4": ["O 1.894 0.090 -2.742", "Si 0.817 0.645 -1.636", "O -0.614 0.952 -2.338", "O 1.577 1.986 -1.080", "O 0.536 -0.412 -0.410", "Ti -0.580 0.810 2.230", "F -1.183 1.467 3.769", "F -2.221 0.873 1.361", "F 1.191 0.658 2.788", "F -0.701 -0.996 2.265", "F -0.036 2.190 1.146", "O -2.812 -0.028 -1.184", "O 2.567 -1.089 1.177", "O -1.385 -2.372 -0.790", "H 1.614 -0.624 -3.334", "H -1.457 0.615 -1.919", "H 1.181 2.344 -0.265", "H 2.305 -0.454 1.874", "H 3.423 -0.771 0.851", "H -2.743 0.353 -0.287", "H 1.320 -0.714 0.129", "H -2.473 -0.947 -1.067", "H -0.637 -1.762 -0.589", "H -1.581 -2.813 0.049"], "the products' complex": ["O 0.555 -2.403 -0.831", "Si 1.303 -1.123 -0.160", "O 0.944 0.191 -1.079", "O 0.859 -0.855 1.400", "O 2.904 -1.410 -0.044", "Ti -3.049 -0.490 -0.245", "F -3.829 1.120 0.177", "F -4.133 -1.469 0.824", "F -2.067 -2.021 -0.781", "F -1.716 -0.171 1.044", "F -4.049 -0.612 -1.782", "O 1.954 2.456 -0.114", "O 2.160 1.420 2.422", "O -1.677 0.640 -1.528", "H -0.428 -2.355 -0.888", "H 1.305 1.074 -0.765", "H -0.090 -0.611 1.489", "H 1.739 0.563 2.188", "H 2.069 2.203 0.836", "H 1.307 3.178 -0.109", "H 3.067 1.191 2.677", "H 3.421 -1.554 -0.850", "H -0.700 0.489 -1.403", "H -1.848 0.547 -2.479"], "intermediate 4": ["O -3.233 2.026 0.507", "Si -1.980 1.135 1.053", "O -1.066 2.185 1.899", "O -2.553 -0.107 1.945", "O -1.093 0.516 -0.187", "Ti 0.220 -0.310 -1.076", "F 0.586 0.964 -2.398", "F 0.365 -1.864 -0.032", "F -0.756 -1.264 -2.317", "F 1.699 0.357 -0.128", "F 2.036 -1.472 -2.257", "O 1.176 0.796 2.546", "O 2.188 -0.166 -4.272", "O -0.348 -1.595 2.563", "H -3.955 1.587 0.034", "H -0.202 1.802 2.212", "H -1.867 -0.752 2.252", "H 3.067 0.212 -4.444", "H 1.516 0.672 1.636", "H 0.754 -0.065 2.750", "H 1.641 0.571 -3.929", "H 2.176 -0.969 -3.140", "H -0.049 -1.869 1.668", "H -0.323 -2.392 3.113"], "saddle 5": ["O -1.874 -1.559 -1.814", "Si -0.915 -0.348 -1.290", "O -1.569 1.001 -1.928", "O 0.627 -0.578 -1.825", "O -0.870 -0.285 0.342", "Ti -0.150 -0.702 1.975", "F 1.313 -0.857 3.086", "F -1.547 -1.217 2.971", "F 0.296 -2.421 1.353", "F 1.963 0.092 0.523", "F -0.211 1.114 2.485", "O -1.222 -3.805 -0.434", "O -0.094 3.223 -1.499", "O 1.371 2.417 0.785", "H -1.694 -2.439 -1.394", "H -1.052 1.841 -1.807", "H 1.316 -0.412 -1.155", "H 0.461 3.006 -0.719", "H -0.637 -3.397 0.241", "H -0.651 -4.417 -0.924", "H 2.062 3.003 1.136", "H 0.538 3.375 -2.219", "H 0.730 2.265 1.516", "H 1.809 1.099 0.595"]}, "run_times": ["search by a learned potential (OrbMol-v2) plus a model of solvation (24 atoms): 488 s on 32 vCPUs (AMD EPYC).", "convergence of saddles, with the descents to their ends, by B3LYP-D4 in C-PCM water, in PySCF, 11 runs (24 atoms): 450 to 1,488 s each on 8 vCPUs (AMD EPYC, Intel Xeon).", "relaxation of the lowest candidates by B3LYP-D4 in C-PCM water, in PySCF, 11 runs (12 to 24 atoms): 86 to 824 s each on 8 vCPUs (AMD EPYC, Intel Xeon).", "search by a learned potential (OrbMol-v2) plus a model of solvation, 5 runs (12 to 24 atoms): 88 to 1,949 s each on 16 vCPUs (AMD EPYC, Intel Xeon).", "vibrations by B3LYP-D4 in C-PCM water, in PySCF, 15 runs (12 to 24 atoms): 211 to 1,213 s each on 16 vCPUs (AMD EPYC, Intel Xeon).", "def2-TZVPD single points in PySCF, in four functionals in SMD water, and in ωB97M-V also in C-PCM and a vacuum, 19 runs (24 atoms): 500 to 1,160 s each on 8 vCPUs (AMD EPYC, Intel Xeon).", "relaxation of the lowest candidates by B3LYP-D4 in C-PCM water, in PySCF, 7 runs (2 to 12 atoms): 12 to 130 s each on 4 vCPUs (AMD EPYC, Intel Xeon).", "vibrations by B3LYP-D4 in C-PCM water, in PySCF, 6 runs (2 to 12 atoms): 7 to 189 s each on 4 vCPUs (AMD EPYC, Intel Xeon).", "def2-TZVPD single points in PySCF, in four functionals in SMD water, and in ωB97M-V also in C-PCM and a vacuum, 6 runs (2 to 12 atoms): 11 to 465 s each on 4 vCPUs (AMD EPYC, Intel Xeon).", "search by a learned potential (OrbMol-v2) plus a model of solvation, 3 runs (2 to 9 atoms): 11 to 208 s each on 4 vCPUs (AMD EPYC)."]}